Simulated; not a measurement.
{"formula": "K3Dy2TmO6", "space_group": "C2/m", "property": "orbital make-up of the electronic states", "method": {"name": "r²SCAN, with Löwdin's projections of the states", "program": "our DFT code", "known_error": "In our tests on 61 crystals, our DFT code and VASP agreed within 0.05 eV on a centre and 1 point on a share nine times in ten, but another choice of orbitals often changes a share by 10 to 60% of itself, and typically moves a centre by 0.1 eV, or by 0.3 for an early metal's d and 0.7 for a metal's p."}, "notes": ["Our DFT code projects the states on free atoms' orbitals, made orthogonal by Löwdin's method, and our own script averages over energy, so counts and shares are approximate.", "A shell's centre is the mean energy of the middle 80% of its filled states, over all its element's atoms, and its marks are the means around their 10% and 90% points. Its count includes its share of the bonds, so a formally empty shell has one too.", "What a shell has below the lowest energy that is counted, as in the 2s bands of N, O and F, is left out, so its count can be short.", "Energies are from the valence-band top, and states are counted down to −12 eV, or −17 for K 3p. A shell may have gaps between its marks, so its centre is a mean and needn't be a level. Weight in a distant band can pull a mark far out, and the centre too.", "The shares of the highest filled and the lowest empty state are means over any states that are degenerate with them. Those within 0.3 eV can differ, since a flatter band nearby can outweigh that state.", "The rest of the states lies in shells that aren't named, such as most elements' outer s, or in no orbital, as between the atoms. Most metals' empty p shells aren't projected on, so their neighbours' counts and shares take in part of that weight.", "The d shells of Dy and Tm are wide enough to take in part of the neighbours' states, so their weight in the filled states can be too high.", "The remaining notes are on the crystal's structure and ground state.", "Dy and Tm are calculated as trivalent, with their 4f electrons held in the core, so those moments and levels are left out. Their PAW files are pslibrary's, regenerated with an added f projector that was set by agreement with VASP.", "Tm's empty 4f level may really lie below the conduction band, and narrow the gap.", "The gap in r²SCAN is usually too narrow, unless a real 4f level lies inside it."], "structure": {"cell": {"a": 5.942, "b": 10.291, "c": 6.497, "beta": 107.75}, "sites": [["K", "2a", 0, 0, 0], ["K", "4g", 0, 0.3338, 0], ["Dy", "4h", 0, 0.1667, 0.5], ["Tm", "2d", 0, 0.5, 0.5], ["O", "4i", 0.2329, 0, 0.6852], ["O", "8j", 0.2262, 0.3356, 0.6853]], "relaxed_in": "r²SCAN", "starting_structure": "a calculated one from the Alexandria database"}, "values": {"filled_shells": {"K 3p": {"electrons_per_atom": 6.0, "centre_eV": -12.22, "lower_mark_eV": -12.6, "upper_mark_eV": -12.0}, "Dy 5d": {"electrons_per_atom": 1.3, "centre_eV": -1.66, "lower_mark_eV": -2.4, "upper_mark_eV": -0.8}, "Tm 5d": {"electrons_per_atom": 1.2, "centre_eV": -1.64, "lower_mark_eV": -2.4, "upper_mark_eV": -0.8}, "O 2p": {"electrons_per_atom": 5.0, "centre_eV": -1.1, "lower_mark_eV": -2.1, "upper_mark_eV": -0.2}}, "shares_within_0.3_eV_of_the_valence_band_top_percent": {"O 2p": 95, "Dy 5d": 1, "the rest": 4}, "shares_within_0.3_eV_of_the_conduction_band_bottom_percent": {"Dy 5d": 44, "Tm 5d": 16, "O 2p": 7, "the rest": 33}, "shares_of_the_highest_filled_state_percent": {"O 2p": 98, "the rest": 2}, "shares_of_the_lowest_empty_state_percent": {"Dy 5d": 44, "Tm 5d": 17, "O 2p": 6, "the rest": 33}}, "ground_state": {"method": "r²SCAN", "program": "our DFT code", "energy_above_hull_meV_per_atom": 1, "magnetic_order_without_4f_moments": "none"}, "notes_on_the_results": {"notes": ["The highest energy at which K 3p holds most of the states is −11.95 eV, and the next band begins 9.05 eV above that."]}, "run_times": {"this_property": ["Our DFT code, r²SCAN single point with density of states (12 atoms, 100 k-points, 1,089-point k-mesh for the density of states): 34 s on 16 vCPUs (Intel Xeon)."]}}